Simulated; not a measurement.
{"material": "amorphous SiO₂/largely crystalline HfO₂ with an oxide layer of 75% Li and 25% Ta", "family": "dipole layers between amorphous silica and largely crystalline hafnia", "design": {"dopant": "Ta", "codopant": "Li", "share": 75}, "added_cations_1e14_per_cm2": {"Li": 5.44, "Ta": 1.81}, "method": "Learned potentials made this structure. NEP89 quenched the two films, and PET-MAD relaxed them, and then, with every mass set to 25 u, melted the middle of the stack at 5000 K, held it at 3200 K for 4.5 ps, cooled it to 1400 K in 9 ps and then to 100 K, and relaxed it. r²SCAN at 500 eV (PAW, Γ point, dipole correction) then relaxed it for up to 12 steps, towards 0.12 eV/Å. Atoms tagged 0 stayed where the potentials put them, and those tagged 2 moved as one body. The undoped stacks' and crystalline oxides' values were calculated beforehand in the DFT code, with the same PAW files. A threshold shift is the vacuum step of a blank, which is the same stack with a layer of HfO₂, less this stack's.", "check_against_measurements": "This method missed its check: for six elements, differences between mean shifts were 0.32 V off, where 0.25 was allowed and predicting no change gives 0.44. That supports a large change's direction, and not its size. The other quantities are unchecked. No measured shift was compared for Li.", "limits": "There is no silicon channel, gate metal or fixed charge, and the layer was put at the interface by hand. The potentials have no explicit long-range electrostatics. PET-MAD's energies favour large dipoles more than r²SCAN's do, so it probably exaggerates differences between layers. The slab's free faces can set its gap. The melt's height is fixed by an assumed volume for each oxide, which the added thickness mostly repeats.", "note": "This is one small glass. Its step scatters from glass to glass by 0.6 to 1.2 V, depending on the layer, so only the mean of many is a prediction. A state's shares are as the DFT code divides it among the atoms, and another division would give other shares.", "zero_of_the_shifts": "The blank only adds HfO₂ to HfO₂, which should shift nothing, yet its vacuum step lies 0.26 ± 0.05 V from that of the stack with no layer, for an unknown cause. So the zero of these shifts is unsure by about that much, and those from the blank were mostly more negative than the measured ones.", "threshold_shift_of_all_cells_V": {"mean": -0.899, "standard_error": 0.077, "cells": 127, "mean_from_the_stack_with_no_layer": -0.644}, "r2SCAN": {"vacuum_step_hafnia_less_silica_eV": 0.765, "slab_gap_eV": 3.327, "highest_filled_state_shares": {"O": 0.95, "Si": 0.0, "Hf": 0.05, "Li": 0.0, "Ta": 0.0}, "lowest_empty_state_shares": {"O": 0.55, "Si": 0.16, "Hf": 0.02, "Li": 0.03, "Ta": 0.24}, "threshold_shift_V": -2.358, "largest_force_left_eV_per_angstrom": 0.116, "dopants": {"Li": {"effective_coordination_number": 3.01, "oxygen_bond_angstrom": 1.958, "share_of_its_oxygens_on_Si": 0.35, "share_of_its_oxygens_on_Hf": 0.76}, "Ta": {"effective_coordination_number": 4.87, "oxygen_bond_angstrom": 1.93, "share_of_its_oxygens_on_Si": 0.3, "share_of_its_oxygens_on_Hf": 0.7}}, "Si_O_Si_bridges": 45, "oxygens_on_one_Si": 6, "O_O_bonds": 0}, "structure_from_the_learned_potentials": {"cell_angstrom": [10.5, 10.5, 28.0], "elements": "O O O Si O O Si O O Si Si Si O O Si Si O Si O Si O Si Si Si O O Si O Si O O O Si Si O O Si O O Si O O Si O O O O O O O O O O Si O Si Si O O Si O O O O O O O O Si O O O O O O O Hf Hf Hf Hf Hf Hf O Hf O Hf O O O O Hf O Hf O O O Hf O O Hf O O O O O O Hf Hf O O O O Hf Hf O O O O O O O O O O Hf O O O O O Hf Hf Hf Hf O Hf O Hf O O O O O Hf Li O O O Li O Li Li O Li Li O O Ta Ta O", "tags": "1001000010000011101111011111001000101000010000101111001100011000011101012112222121111112122211222211221111112121212121112122212122112222121212211111111111111111", "positions_angstrom": [[0.784, 9.103, 13.268], [1.394, 6.51, 7.526], [8.62, 4.161, 5.268], [0.581, 6.151, 11.035], [8.257, 10.079, 8.808], [5.277, 7.773, 5.74], [3.845, 8.242, 6.308], [9.301, 0.424, 6.706], [5.111, 8.669, 9.964], [4.896, 7.31, 9.019], [1.675, 0.043, 8.894], [8.517, 4.153, 8.396], [9.757, 8.275, 7.44], [2.667, 0.768, 7.857], [8.359, 9.595, 10.34], [7.348, 1.826, 11.038], [6.761, 2.173, 12.525], [6.628, 7.547, 6.594], [4.364, 6.186, 10.05], [3.249, 1.211, 11.126], [3.983, 2.145, 9.998], [7.248, 8.065, 12.336], [4.367, 3.67, 6.311], [4.674, 9.098, 11.46], [9.857, 9.459, 10.994], [0.078, 4.575, 11.116], [8.993, 4.127, 11.23], [10.259, 6.99, 12.156], [2.022, 5.938, 6.143], [6.277, 7.185, 8.161], [7.691, 8.155, 10.766], [3.202, 4.806, 6.176], [3.911, 0.792, 6.846], [8.727, 9.536, 7.358], [6.497, 2.401, 9.768], [3.847, 7.892, 7.912], [10.07, 8.61, 12.4], [3.892, 2.138, 5.888], [4.679, 3.568, 7.9], [0.535, 7.675, 8.246], [0.061, 2.708, 6.437], [8.834, 2.511, 11.091], [7.195, 4.681, 5.939], [7.486, 8.92, 6.526], [1.434, 8.998, 8.49], [0.747, 5.16, 5.426], [6.267, 4.41, 14.188], [3.81, 9.864, 6.065], [0.24, 6.939, 9.677], [7.489, 0.233, 11.075], [5.848, 8.801, 12.533], [2.542, 1.952, 12.344], [7.202, 4.192, 7.476], [10.064, 4.243, 6.088], [8.474, 4.491, 12.691], [3.641, 6.459, 11.518], [5.148, 2.332, 8.829], [7.341, 6.294, 5.877], [0.371, 0.977, 8.693], [5.785, 5.883, 13.728], [2.204, 0.188, 10.389], [2.702, 7.331, 5.554], [9.688, 4.899, 7.539], [8.979, 2.593, 8.513], [5.714, 4.137, 5.461], [2.137, 5.874, 11.421], [4.534, 5.771, 12.673], [8.314, 4.773, 9.887], [9.943, 1.676, 7.561], [3.477, 8.045, 11.819], [5.21, 1.019, 7.842], [4.338, 0.144, 11.746], [9.888, 1.008, 22.732], [1.186, 9.322, 17.103], [4.115, 1.539, 15.664], [1.139, 3.401, 20.716], [2.891, 4.818, 21.197], [1.138, 2.156, 22.304], [8.144, 7.4, 22.307], [9.7, 5.597, 17.438], [6.39, 4.82, 21.196], [1.189, 3.301, 18.276], [4.535, 4.5, 16.801], [8.198, 9.012, 18.612], [8.067, 5.487, 16.247], [2.59, 0.429, 17.047], [5.784, 1.855, 18.008], [8.15, 8.65, 20.724], [9.766, 3.493, 17.118], [1.14, 5.929, 20.916], [9.891, 10.065, 21.21], [1.142, 8.65, 20.724], [2.87, 6.003, 17.251], [4.885, 7.075, 17.553], [9.894, 8.697, 22.686], [2.89, 8.699, 22.68], [8.14, 2.154, 22.302], [2.888, 3.451, 22.672], [4.463, 9.774, 16.92], [9.421, 1.729, 16.263], [9.889, 3.45, 22.677], [4.639, 0.68, 20.913], [6.305, 9.558, 19.082], [8.533, 8.746, 13.123], [2.882, 10.005, 19.007], [9.967, 9.807, 19.131], [4.426, 8.7, 18.662], [6.179, 5.694, 16.949], [4.642, 5.933, 20.909], [2.217, 10.275, 15.073], [6.387, 3.45, 22.668], [2.797, 7.253, 15.549], [2.888, 10.067, 21.206], [5.8, 0.79, 16.369], [2.895, 6.256, 22.725], [6.214, 4.803, 18.811], [8.142, 0.677, 20.918], [10.3, 4.748, 19.102], [3.001, 2.197, 18.112], [0.861, 6.703, 17.132], [2.889, 1.01, 22.728], [9.418, 7.316, 18.614], [1.138, 0.678, 20.919], [4.637, 3.407, 20.713], [6.389, 10.068, 21.205], [7.607, 8.143, 16.88], [6.391, 6.257, 22.724], [2.901, 4.632, 19.022], [8.146, 3.401, 20.716], [8.142, 5.93, 20.913], [1.246, 8.46, 15.293], [4.682, 3.363, 18.613], [4.638, 2.156, 22.298], [4.643, 7.403, 22.303], [9.89, 6.255, 22.729], [9.891, 4.816, 21.201], [7.23, 2.164, 15.546], [1.142, 7.402, 22.308], [2.725, 7.407, 18.747], [6.392, 8.699, 22.677], [0.787, 1.513, 17.11], [4.641, 8.655, 20.721], [6.387, 1.01, 22.726], [0.819, 8.209, 18.701], [8.738, 6.254, 14.429], [9.724, 7.811, 15.197], [8.273, 0.09, 17.082], [9.42, 2.661, 14.381], [1.352, 3.267, 11.977], [6.71, 9.933, 14.962], [4.556, 8.114, 15.688], [3.338, 3.254, 16.003], [1.8, 4.329, 16.702], [3.398, 0.879, 14.016], [0.79, 0.392, 13.937], [5.57, 6.66, 15.086], [7.071, 6.59, 12.951], [7.633, 3.082, 13.943], [8.371, 9.276, 15.504], [9.748, 0.061, 15.04]]}, "structure_after_r2SCAN": {"cell_angstrom": [10.5, 10.5, 28.0], "elements": "O O O Si O O Si O O Si Si Si O O Si Si O Si O Si O Si Si Si O O Si O Si O O O Si Si O O Si O O Si O O Si O O O O O O O O O O Si O Si Si O O Si O O O O O O O O Si O O O O O O O Hf Hf Hf Hf Hf Hf O Hf O Hf O O O O Hf O Hf O O O Hf O O Hf O O O O O O Hf Hf O O O O Hf Hf O O O O O O O O O O Hf O O O O O Hf Hf Hf Hf O Hf O Hf O O O O O Hf Li O O O Li O Li Li O Li Li O O Ta Ta O", "tags": "1001000010000011101111011111001000101000010000101111001100011000011101012112222121111112122211222211221111112121212121112122212122112222121212211111111111111111", "positions_angstrom": [[0.581, 9.398, 13.379], [1.394, 6.51, 7.526], [8.62, 4.161, 5.268], [0.517, 6.259, 11.09], [8.257, 10.079, 8.808], [5.277, 7.773, 5.74], [3.845, 8.242, 6.308], [9.301, 0.424, 6.706], [5.102, 8.696, 9.922], [4.896, 7.31, 9.019], [1.675, 0.043, 8.894], [8.517, 4.153, 8.396], [9.757, 8.275, 7.44], [2.667, 0.768, 7.857], [8.314, 9.648, 10.354], [7.306, 1.892, 11.086], [6.698, 2.276, 12.541], [6.628, 7.547, 6.594], [4.322, 6.218, 10.056], [3.217, 1.301, 11.086], [3.934, 2.202, 9.927], [7.176, 8.17, 12.33], [4.367, 3.67, 6.311], [4.614, 9.184, 11.392], [9.816, 9.544, 10.985], [-0.006, 4.7, 11.202], [8.925, 4.193, 11.221], [10.31, 7.182, 12.201], [2.022, 5.938, 6.143], [6.277, 7.185, 8.161], [7.64, 8.203, 10.76], [3.202, 4.806, 6.176], [3.911, 0.792, 6.846], [8.727, 9.536, 7.358], [6.475, 2.435, 9.775], [3.847, 7.892, 7.912], [9.985, 8.782, 12.444], [3.892, 2.138, 5.888], [4.679, 3.568, 7.9], [0.535, 7.675, 8.246], [0.061, 2.708, 6.437], [8.801, 2.573, 11.096], [7.195, 4.681, 5.939], [7.486, 8.92, 6.526], [1.434, 8.998, 8.49], [0.747, 5.16, 5.426], [6.1, 4.646, 14.248], [3.81, 9.864, 6.065], [0.216, 6.964, 9.675], [7.442, 0.296, 11.064], [5.753, 8.872, 12.489], [2.557, 2.159, 12.246], [7.202, 4.192, 7.476], [10.064, 4.243, 6.088], [8.207, 4.628, 12.548], [3.572, 6.57, 11.499], [5.148, 2.332, 8.829], [7.341, 6.294, 5.877], [0.371, 0.977, 8.693], [5.642, 6.122, 13.804], [2.17, 0.245, 10.39], [2.702, 7.331, 5.554], [9.688, 4.899, 7.539], [8.979, 2.593, 8.513], [5.714, 4.137, 5.461], [2.09, 5.902, 11.423], [4.432, 5.954, 12.704], [8.304, 4.818, 9.84], [9.943, 1.676, 7.561], [3.363, 8.164, 11.692], [5.21, 1.019, 7.842], [4.331, 0.239, 11.634], [9.606, 1.584, 22.783], [0.926, 9.894, 17.202], [3.813, 2.1, 15.646], [0.856, 3.977, 20.767], [2.609, 5.394, 21.248], [0.856, 2.731, 22.355], [7.862, 7.976, 22.358], [9.569, 6.071, 17.425], [6.108, 5.395, 21.247], [0.873, 3.821, 18.415], [4.231, 5.097, 16.89], [7.903, 9.472, 18.689], [7.829, 5.984, 16.395], [2.297, 0.976, 17.092], [5.474, 2.424, 17.978], [7.868, 9.225, 20.775], [9.398, 3.929, 17.306], [0.858, 6.504, 20.968], [9.609, 10.64, 21.261], [0.86, 9.226, 20.774], [2.612, 6.584, 17.36], [4.597, 7.662, 17.576], [9.612, 9.272, 22.737], [2.608, 9.274, 22.731], [7.858, 2.729, 22.353], [2.606, 4.027, 22.723], [4.164, 10.321, 16.937], [9.165, 2.206, 16.382], [9.607, 4.025, 22.728], [4.357, 1.256, 20.964], [6.025, 10.114, 19.128], [8.433, 8.891, 13.081], [2.636, 10.613, 19.054], [9.663, 10.321, 19.182], [4.153, 9.286, 18.71], [5.947, 6.296, 17.08], [4.36, 6.508, 20.96], [1.872, 10.803, 15.14], [6.105, 4.026, 22.719], [2.594, 7.793, 15.606], [2.606, 10.642, 21.257], [5.452, 1.331, 16.368], [2.613, 6.832, 22.776], [5.921, 5.372, 18.894], [7.86, 1.252, 20.968], [10.057, 5.341, 19.153], [2.719, 2.818, 18.056], [0.652, 7.363, 17.144], [2.607, 1.586, 22.779], [9.169, 7.816, 18.598], [0.855, 1.254, 20.97], [4.355, 3.982, 20.764], [6.107, 10.643, 21.256], [7.2, 8.586, 16.972], [6.109, 6.832, 22.775], [2.62, 5.183, 19.081], [7.863, 3.977, 20.766], [7.86, 6.505, 20.964], [0.98, 8.917, 15.452], [4.4, 3.936, 18.663], [4.356, 2.732, 22.349], [4.361, 7.978, 22.354], [9.608, 6.83, 22.78], [9.609, 5.392, 21.252], [7.034, 2.475, 15.557], [0.859, 7.977, 22.359], [2.462, 7.989, 18.825], [6.11, 9.274, 22.728], [0.506, 2.037, 17.218], [4.359, 9.23, 20.772], [6.105, 1.585, 22.777], [0.525, 8.76, 18.778], [8.304, 6.862, 14.802], [9.413, 8.31, 15.386], [8.035, 0.513, 17.174], [9.236, 3.191, 14.53], [1.724, 3.746, 11.889], [6.402, 10.342, 14.99], [4.385, 8.563, 15.7], [2.993, 3.792, 16.185], [1.302, 4.978, 16.847], [3.041, 1.374, 14.077], [0.425, 0.726, 13.982], [5.373, 6.989, 15.095], [6.984, 6.758, 13.062], [7.467, 3.354, 13.938], [8.046, 9.768, 15.627], [9.381, 0.549, 15.047]]}, "run_times": ["melt and quench of 2 cells with the learned potential PET-MAD, 64 runs (160 atoms): 2,686 to 5,239 s each on 4 vCPUs (AMD EPYC, Intel Xeon).", "r²SCAN relaxation, 127 runs (160 atoms): 99 to 911 s each on 16 vCPUs (AMD EPYC, Intel Xeon).", "HSE06 single point, 3 runs (160 atoms): 622 to 738 s each on 16 vCPUs (Intel Xeon)."]}